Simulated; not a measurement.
{"series": "Ions by the loss of F from AsFX2, in the gas", "what_changes": "the ligand X", "about": "These values are gathered from the members' own records, and the series may have further members that aren't given here. A pair of members is compared in the methods that have both. The methods disagree on it if two put it in opposite orders, each by more than any stated margin, and it's otherwise too close to tell if one is within that margin. Signs are counted likewise. A percentage is null where the mean size is within the margin. Agreement between methods doesn't show that they're right.", "quantities": [{"quantity": "the threshold at 0 K of dissociative attachment, with the electron on what is lost, in eV", "methods_and_checks": ["A threshold is the least energy that an electron has to bring for the parts at rest, with no barrier or resonance calculated, and a negative one means that the step gives out energy. Single points in PySCF, in a triple-zeta basis with diffuse functions (quadruple zeta for CCSD(T)), on ωB97X-D3(BJ) structures, with a shared spin–orbit shift and, unless the value is vertical, zero-point energy. A member may never have been made. Each ion has the lowest form that any start reached. Other isomers weren't searched for, and may lie lower. Thresholds of attachment aren't checked against measurements."], "members": [{"member": "e⁻ + AsFCl2 → AsCl2 + F⁻ (X = Cl)", "ωB97M-V": 1.18, "PBE0-D3(BJ)": 1.16, "r²SCAN-D4": 1.22, "B2GP-PLYP-D3(BJ)": 1.12, "CCSD(T)": 1.21}, {"member": "e⁻ + AsFBr2 → AsBr2 + F⁻ (X = Br)", "ωB97M-V": 1.08, "PBE0-D3(BJ)": 1.07, "r²SCAN-D4": 1.12, "B2GP-PLYP-D3(BJ)": 1.02, "CCSD(T)": 1.1}], "agreement": {"margin": 0.05, "all methods": {"on_each_member's_sign": {"agree": 2, "disagree": 0}, "on_each_pair's_order": {"agree": 1, "disagree": 0}}, "PBE0-D3(BJ) against ωB97M-V": {"on_each_member's_sign": {"agree": 2, "disagree": 0}, "on_each_pair's_order": {"agree": 1, "disagree": 0}, "mean_difference": -0.015, "mean_absolute_difference_as_percent_of_the_mean_size": 1.3, "mean_absolute_difference_in_changes_between_members_as_percent_of_their_mean_size": 10.0}, "r²SCAN-D4 against ωB97M-V": {"on_each_member's_sign": {"agree": 2, "disagree": 0}, "on_each_pair's_order": {"agree": 1, "disagree": 0}, "mean_difference": 0.04, "mean_absolute_difference_as_percent_of_the_mean_size": 3.5, "mean_absolute_difference_in_changes_between_members_as_percent_of_their_mean_size": 0.0}, "B2GP-PLYP-D3(BJ) against ωB97M-V": {"on_each_member's_sign": {"agree": 2, "disagree": 0}, "on_each_pair's_order": {"agree": 1, "disagree": 0}, "mean_difference": -0.06, "mean_absolute_difference_as_percent_of_the_mean_size": 5.3, "mean_absolute_difference_in_changes_between_members_as_percent_of_their_mean_size": 0.0}, "CCSD(T) against ωB97M-V": {"on_each_member's_sign": {"agree": 2, "disagree": 0}, "on_each_pair's_order": {"agree": 1, "disagree": 0}, "mean_difference": 0.025, "mean_absolute_difference_as_percent_of_the_mean_size": 2.2, "mean_absolute_difference_in_changes_between_members_as_percent_of_their_mean_size": 10.0}}}, {"quantity": "the threshold at 0 K of dissociative ionisation, in eV", "methods_and_checks": ["A threshold is the least energy that an electron has to bring for the parts at rest, with no barrier or resonance calculated, and a negative one means that the step gives out energy. Single points in PySCF, in a triple-zeta basis with diffuse functions (quadruple zeta for CCSD(T)), on ωB97X-D3(BJ) structures, with a shared spin–orbit shift and, unless the value is vertical, zero-point energy. A member may never have been made. Each ion has the lowest form that any start reached. Other isomers weren't searched for, and may lie lower. The check that follows covers only the members that are marked as within it. On 16 measured thresholds of dissociative ionisation (of halomethanes, three hydrides and three carbonyls), ωB97M-V is off by a mean of 0.25 eV (2.1%), which passes the limit of 3% that was set beforehand, as do its trends."], "members": [{"member": "e⁻ + AsFCl2 → AsCl2⁺ + F + 2 e⁻ (X = Cl)", "ωB97M-V": 13.12, "PBE0-D3(BJ)": 13.05, "r²SCAN-D4": 13.17, "B2GP-PLYP-D3(BJ)": 13.08, "CCSD(T)": 13.17}, {"member": "e⁻ + AsFBr2 → AsBr2⁺ + F + 2 e⁻ (X = Br)", "ωB97M-V": 12.83, "PBE0-D3(BJ)": 12.7, "r²SCAN-D4": 12.81, "B2GP-PLYP-D3(BJ)": 12.72, "CCSD(T)": 12.82}], "agreement": {"margin": 0.05, "all methods": {"on_each_member's_sign": {"agree": 2, "disagree": 0}, "on_each_pair's_order": {"agree": 1, "disagree": 0}}, "PBE0-D3(BJ) against ωB97M-V": {"on_each_member's_sign": {"agree": 2, "disagree": 0}, "on_each_pair's_order": {"agree": 1, "disagree": 0}, "mean_difference": -0.1, "mean_absolute_difference_as_percent_of_the_mean_size": 0.8, "mean_absolute_difference_in_changes_between_members_as_percent_of_their_mean_size": 20.7}, "r²SCAN-D4 against ωB97M-V": {"on_each_member's_sign": {"agree": 2, "disagree": 0}, "on_each_pair's_order": {"agree": 1, "disagree": 0}, "mean_difference": 0.015, "mean_absolute_difference_as_percent_of_the_mean_size": 0.3, "mean_absolute_difference_in_changes_between_members_as_percent_of_their_mean_size": 24.1}, "B2GP-PLYP-D3(BJ) against ωB97M-V": {"on_each_member's_sign": {"agree": 2, "disagree": 0}, "on_each_pair's_order": {"agree": 1, "disagree": 0}, "mean_difference": -0.075, "mean_absolute_difference_as_percent_of_the_mean_size": 0.6, "mean_absolute_difference_in_changes_between_members_as_percent_of_their_mean_size": 24.1}, "CCSD(T) against ωB97M-V": {"on_each_member's_sign": {"agree": 2, "disagree": 0}, "on_each_pair's_order": {"agree": 1, "disagree": 0}, "mean_difference": 0.02, "mean_absolute_difference_as_percent_of_the_mean_size": 0.2, "mean_absolute_difference_in_changes_between_members_as_percent_of_their_mean_size": 20.7}}}, {"quantity": "the threshold at 0 K of dissociative attachment, with the electron on what remains, in eV", "methods_and_checks": ["A threshold is the least energy that an electron has to bring for the parts at rest, with no barrier or resonance calculated, and a negative one means that the step gives out energy. Single points in PySCF, in a triple-zeta basis with diffuse functions (quadruple zeta for CCSD(T)), on ωB97X-D3(BJ) structures, with a shared spin–orbit shift and, unless the value is vertical, zero-point energy. A member may never have been made. Each ion has the lowest form that any start reached. Other isomers weren't searched for, and may lie lower. Thresholds of attachment aren't checked against measurements."], "members": [{"member": "e⁻ + AsFCl2 → AsCl2⁻ + F (X = Cl)", "note": "The methods disagree on the spin of AsCl2⁻: the triplet is lower in r²SCAN-D4, by up to 0.04 eV. The relaxed AsCl2⁻ is taken as the singlet in every method.", "ωB97M-V": 2.75, "PBE0-D3(BJ)": 2.73, "r²SCAN-D4": 2.89, "B2GP-PLYP-D3(BJ)": 2.77, "CCSD(T)": 2.77}, {"member": "e⁻ + AsFBr2 → AsBr2⁻ + F (X = Br)", "note": "The methods disagree on the spin of AsBr2⁻: the triplet is lower in PBE0-D3(BJ) and r²SCAN-D4, by up to 0.12 eV. The relaxed AsBr2⁻ is taken as the singlet in every method.", "ωB97M-V": 2.51, "PBE0-D3(BJ)": 2.5, "r²SCAN-D4": 2.67, "B2GP-PLYP-D3(BJ)": 2.53, "CCSD(T)": 2.5}], "agreement": {"margin": 0.05, "all methods": {"on_each_member's_sign": {"agree": 2, "disagree": 0}, "on_each_pair's_order": {"agree": 1, "disagree": 0}}, "PBE0-D3(BJ) against ωB97M-V": {"on_each_member's_sign": {"agree": 2, "disagree": 0}, "on_each_pair's_order": {"agree": 1, "disagree": 0}, "mean_difference": -0.015, "mean_absolute_difference_as_percent_of_the_mean_size": 0.6, "mean_absolute_difference_in_changes_between_members_as_percent_of_their_mean_size": 4.2}, "r²SCAN-D4 against ωB97M-V": {"on_each_member's_sign": {"agree": 2, "disagree": 0}, "on_each_pair's_order": {"agree": 1, "disagree": 0}, "mean_difference": 0.15, "mean_absolute_difference_as_percent_of_the_mean_size": 5.7, "mean_absolute_difference_in_changes_between_members_as_percent_of_their_mean_size": 8.3}, "B2GP-PLYP-D3(BJ) against ωB97M-V": {"on_each_member's_sign": {"agree": 2, "disagree": 0}, "on_each_pair's_order": {"agree": 1, "disagree": 0}, "mean_difference": 0.02, "mean_absolute_difference_as_percent_of_the_mean_size": 0.8, "mean_absolute_difference_in_changes_between_members_as_percent_of_their_mean_size": 0.0}, "CCSD(T) against ωB97M-V": {"on_each_member's_sign": {"agree": 2, "disagree": 0}, "on_each_pair's_order": {"agree": 1, "disagree": 0}, "mean_difference": 0.005, "mean_absolute_difference_as_percent_of_the_mean_size": 0.6, "mean_absolute_difference_in_changes_between_members_as_percent_of_their_mean_size": 12.5}}}]}